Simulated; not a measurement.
{"formula": "BaSn2O3", "space_group": "C2/c", "property": "lattice thermal conductivity", "of": {"temperature_K": 300}, "method": {"name": "the phonons' Boltzmann equation by relaxation times, with three-phonon and isotope scattering, and wave-like tunnelling between branches, on forces from r²SCAN", "program": "The DFT code and phono3py 4.13, with our own scripts for the force constants", "known_error": "In our tests near 300 K, some in PBEsol, crystals that were too anharmonic for this method or had imaginary modes came out at 0.3 to 4 times the measured value."}, "notes": ["The crystal is taken as perfectly ordered, and any mixing of its elements on one kind of site, as in a solid solution, would usually lower the conductivity, and greatly if their masses differ widely.", "An element's sites are numbered in the order in which the structure lists them.", "Wavevectors q are in the reciprocal axes of the conventional cell. After ≡ comes the shortest equivalent one.", "The values leave out spin–orbit coupling.", "The remaining notes are on the crystal's structure and ground state.", "The gap in r²SCAN is typically 20 to 30% too narrow, by our tests."], "caution": "Some of these results are doubtful; see the notes after them.", "structure": {"cell": {"a": 5.69, "b": 10.822, "c": 8.15, "beta": 90.79}, "sites": [["Ba", "4e", 0, 0.0126, 0.25], ["Sn", "8f", 0.0063, 0.3238, 0.5065], ["O", "4e", 0, 0.6283, 0.25], ["O", "8f", 0.1341, 0.1419, 0.5191]], "relaxed_in": "r²SCAN", "starting_structure": "a calculated one from the Open Quantum Materials Database"}, "values": {"conductivity_W_per_m_K": null}, "ground_state": {"method": "r²SCAN", "program": "dft", "energy_above_hull_meV_per_atom": 83, "magnetic_order": "none"}, "notes_on_the_results": {"notes": ["The conductivity isn't settled, since the fitted force constants give imaginary phonons, among them one of 19i cm⁻¹ at the zone-boundary point q = (1, 0, 0) ≡ (0, 1, 0) (in the Brillouin zone of C2/c), moving the atoms mostly along a, with 40% of its kinetic energy on O (36% on O1), 37% on Ba and 23% on Sn, so the crystal may be unstable at 0 K in this method, though the error from the fit or the k-points can be as large in a soft mode.", "With the imaginary modes simply left out, phono3py gives 0.66 W/(m K) at 300 K, as a mean over directions, with principal values from 0.49 to 0.91. That is by relaxation times and tunnelling, and without four-phonon scattering. It may be far off, and counts as no value. In our test in DFT, five real crystals with modes of up to 110i cm⁻¹ came out at 0.3 to 1.9 times their measured conductivities.", "Its harmonic spectrum, by frozen waves, leaves it unsettled whether any mode is imaginary. The lowest came out at 12i cm⁻¹ at the zone-boundary point q = (1, 0, 0) ≡ (0, 1, 0).", "The remaining notes are on the crystal's structure and ground state.", "The crystal's relaxation began in space group P-1 with 12 atoms in the primitive cell, and ended within 0.03 Å of the higher symmetry of space group C2/c."]}, "run_times": {"this_property": ["Drawing of randomly displaced supercells: 1 s on 4 vCPUs (Intel Xeon).", "r²SCAN single point, 104 runs: from 8 s (48 atoms, 6 k-points) to 32 s (60 atoms, 2×2×2 k-mesh) on 16 vCPUs, summing to 26 min.", "r²SCAN single point, 18 runs (36 atoms): from 21 s to 31 s (both of those: 9 k-points) on 4 vCPUs (AMD EPYC), summing to 7.4 min.", "r²SCAN DFPT permittivity and Born charges with their ground state (12 atoms, 75 k-points, further k-points of its own for the field's response): 46 s on 16 vCPUs (AMD EPYC).", "phono3py, harmonic phonons, after a fit of force constants to given forces (12 atoms, 770 q-points): 72 s on 16 vCPUs (Intel Xeon).", "phono3py, phonon Boltzmann transport by relaxation times with three-phonon scattering, after a fit of force constants to given forces (12 atoms, 770 q-points): 3.0 min on 16 vCPUs (AMD EPYC).", "Together these used 8.7 vCPU-hours."]}}